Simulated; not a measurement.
{"fragment": "Si(CH3)(N(CH3)2)", "formula": "SiC3H9N", "face": "W(110)", "about": "Part of a network of reactions for the thermal atomic layer deposition of W on itself. The slab was cut from the crystal at rev-vdW-DF2's lattice (a = 3.172 Å), and is 6.7 Å thick, with its lowest 50% of atoms held. In rev-vdW-DF2's tests of this slab with Cl, CO and an adatom, a finer k-mesh than the energies' moved an energy of adsorption by up to 0.04 eV (2.1%), a wider cell (where the site was the same) by 0.010 eV (0.5%), and more held layers by 0.02 eV (0.8%), where the percentages are of those energies' mean size.", "method": "Plane-wave PAW DFT. rev-vdW-DF2 made the structures and vibrations, from starts that learned potentials proposed, and r²SCAN+rVV10, optB88-vdW and RPBE are single points on those structures. optB88-vdW is close kin to rev-vdW-DF2, so their agreement shows little, and RPBE has no dispersion, so it binds large fragments too weakly. A star marks what is adsorbed. Each fragment is alone in its cell on a clean face, where a film that grows is crowded and rough. Energies are electronic, with no zero-point energy unless they say so. The slab is W64, with its lowest 32 atoms held, in a cell of 1.14 nm² by 25 Å, with a dipole correction. Its k-mesh is 3×3 for structures and 3×3 for energies, which are extrapolated from a Gaussian smearing of 0.2 eV. Each energy had a search for lower electronic states. rev-vdW-DF2's also tested for a magnet, and the other methods have spin only where it found one. Free molecules and solids were relaxed in rev-vdW-DF2 too, in cells and meshes of their own, and each method has one cutoff for them and the slab. Atoms count as bonded within 1.22 times the sum of their covalent radii plus 0.1 Å, and hollows of different stacking aren't told apart. Wavenumbers are with the slab held still, so by the reduced mass the stretch of a bond to one of its atoms is too low, by up to about half where that atom is much the lighter.", "search": "The learned potential PET-MAD relaxed 112 starts, which were made by docking it at random sites. It then tried 96 changes to the lowest. Another learned potential relaxed 144 more starts. DFT relaxed 2 of the proposed structures.", "known_errors": ["Against 9 binding energies of H, O and small molecules on Ru, Rh and Ir, derived from measurements, the mean absolute error was 0.33 eV (29% of the mean size) in rev-vdW-DF2, 0.49 (43%) in r²SCAN+rVV10, 0.33 (29%) in optB88-vdW and 0.29 (25%) in RPBE. In rev-vdW-DF2, all of them were too strong. RPBE's error is mostly that of NH₃ and two alkanes, which it binds too weakly or not at all. In rev-vdW-DF2, 7 differences between them of over 0.2 eV (0.61 on average) were 25% off, and 100% had the right sign. So rev-vdW-DF2 missed our pass mark (0.2 eV and 25%, with differences under 50% off and 85% right in sign). Trends between faces are barely tested. No measured case had a halogen, a precursor or a large ligand, or was on Mo or a compound.", "A random 75 early fragments were searched again, about three times as hard and from another seed. In rev-vdW-DF2 that found a state over 0.1 eV lower (3% of a mean formation energy) in 6 of them, by at most 0.8 eV. The larger ones among them had had about 50 to 65 starts on PET-MAD, where later ones have 112."], "formation_energy_eV": {"reaction": "3 CH4(g) + SiH4(g) + NH3(g) → Si(CH3)(N(CH3)2)* + 5 H2(g)", "rev-vdW-DF2": -0.53, "r²SCAN+rVV10": -0.54, "optB88-vdW": -0.48, "RPBE": 1.2, "range": "1.74 eV, 253% of their mean size (0.06 eV without RPBE)", "signs": "differ, but only by RPBE's"}, "in_rev-vdW-DF2": {"bonded": "Si to 4 W; N to 1 W", "bonds_to_the_slab_Å": {"Si5–W(s)": [2.54, 2.55, 2.72, 3.11], "N6–W(s)": [2.25]}, "own_bonds_Å": {"C1–Si5": 1.89, "Si5–N6": 1.9, "N6–C7": 1.48, "N6–C11": 1.48}, "bader_charge_e": -0.26, "bader_charges_e": {"C1": -0.69, "Si5": 1.07, "N6": -1.33, "C7": 0.3, "C11": 0.3}, "work_function_eV": {"clean": 5.02, "with_it": 4.26}, "d_band_centre_of_the_bonded_atoms_when_clean_eV": 0.0, "largest_move_of_a_slab_atom_Å": 0.16, "wavenumbers_cm-1": "71 81 88 131 156 166 196 213 251 271 294 318 356 456 506 675 716 764 889 1000 1066 1100 1121 1185 1211 1367 1390 1393 1394 1405 1425 1426 1438 2881 2884 2932 2943 2944 2971 2974 3012 3019", "poses_and_their_eV_above_it_on_the_structures_mesh": [["Si to 4 W; N to 1 W", 0.0], ["Si to 3 W; N to 1 W", 0.08]], "structure_Å": "C1 0.00 0.00 3.61; H2 -0.74 -0.57 4.20; H3 0.31 0.89 4.19; H4 0.88 -0.64 3.45; Si5 -0.71 0.50 1.93; N6 -2.22 1.57 2.39; C7 -3.29 0.87 3.13; H8 -4.23 1.45 3.07; H9 -3.01 0.75 4.19; H10 -3.47 -0.12 2.69; C11 -1.90 2.82 3.12; H12 -1.01 3.30 2.69; H13 -1.70 2.59 4.19; H14 -2.75 3.52 3.06; W(s) 1.30 -0.92 0.03; W(s) 0.43 1.71 0.01; W(s) -1.48 -0.98 0.01; W(s) -2.39 1.69 0.16"}, "run_times": ["a search for a fragment's poses with the learned potential PET-MAD (78 atoms): 349 s on 16 vCPUs (AMD EPYC).", "relaxations with a learned potential, and not DFT (78 atoms): 26 s on one shared H100.", "rev-vdW-DF2 relaxation of a slab, 3 runs (64 to 78 atoms): 78 to 350 s each on 16 vCPUs (AMD EPYC, Intel Xeon).", "rev-vdW-DF2 single point on a slab, with a search for lower electronic states, 4 runs (64 to 78 atoms): 122 to 462 s each on 16 vCPUs (AMD EPYC, Intel Xeon).", "r²SCAN+rVV10 single point on a slab, with a search for lower electronic states, 2 runs (64 to 78 atoms): 151 to 749 s each on 16 vCPUs (AMD EPYC, Intel Xeon).", "optB88-vdW single point on a slab, with a search for lower electronic states, 2 runs (64 to 78 atoms): 45 to 224 s each on 16 vCPUs (AMD EPYC, Intel Xeon).", "RPBE single point on a slab, with a search for lower electronic states, 2 runs (64 to 78 atoms): 29 to 45 s each on 16 vCPUs (AMD EPYC).", "rev-vdW-DF2 force constants of an adsorbate by finite differences in the DFT code, 3 runs (78 atoms): 1,649 to 3,243 s each on 16 vCPUs (Intel Xeon)."]}